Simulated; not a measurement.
{"formula": "PrFe4P12", "space_group": "R-3", "property": "the elastic constants, and the bulk, shear and Young's moduli", "method": {"name": "small strains, starting from the crystal as relaxed in PBE+U (U = 3.5 eV on Fe)", "program": "our DFT code", "run_in": "PBE+U", "as_run": ["Our DFT code strained the relaxed crystal, in PBE+U."], "in_general": "The cell is strained slightly along each independent direction, its atoms are relaxed, and the elastic constants are read from the stresses, in the ground state's own method and magnetic order. The moduli are Hill's means for a dense polycrystal at 0 K. They say how a perfect crystal gives at first, and nothing of when it yields or breaks. Our DFT code, VASP or ABINIT gives the forces and stresses, and our own scripts fit the constants to them. Outside our DFT code they also relax the atoms, and they correct VASP's stress for its cutoff.", "caveats": ["Our PAW files hold the 4f electrons of Pr in the core, as those of a trivalent ion, so its 4f moments and levels are left out unless a method treats that shell by name."]}, "notes": ["Our DFT code strained the relaxed crystal, in PBE+U."], "caution": "Some of these results are doubtful; see the notes after them.", "structure": {"cell": {"a": 11.115, "c": 6.795}, "sites": [["Pr", "3a", 0, 0, 0], ["Fe", "3b", 0, 0, 0.5], ["Fe", "9d", 0.5, 0, 0.5], ["P", "18f", 0.0183, 0.1885, 0.3336], ["P", "18f", 0.0489, 0.599, 0.8015]], "relaxed_in": "PBE+U (U = 3.5 eV on Fe)", "starting_structure": "a measured one from the Crystallography Open Database"}, "values": {"bulk_modulus_in_GPa": 140, "shear_modulus_in_GPa": 118, "Young's_modulus_in_GPa": 277}, "notes_on_the_results": {"notes": ["Elastic constants in GPa (atoms relaxed under strains of about 2%, x along a and y in the plane of a and b, averaged over magnetic domains): C₁₁ = 297, C₁₂ = 63.9, C₁₃ = 62.3, C₃₃ = 291, C₄₄ = 122, C₁₄ = −3.5, C₁₅ = −2.6.", "A polycrystal, by Hill's mean: bulk modulus 140 GPa, shear modulus 118 GPa, Young's modulus 277 GPa, Poisson's ratio 0.17.", "The constants are rough, as a strained cell's electrons converged only loosely."], "on_the_method": {"caveats": ["The constants are rough, as a strained cell's electrons converged only loosely."]}}, "run_times": {"this_calculation": ["Our DFT code, PBE+U relaxation in a fixed cell for the elastic constants, with its SCF unconverged, 7 runs (34 atoms, 196 k-points, spin-polarised): from 11 min to 48 min (both of those: 3 steps) on 16 vCPUs, summing to 2.6 h.", "Our DFT code, PBE+U relaxation in a fixed cell for the elastic constants, 13 runs (34 atoms, 196 k-points, spin-polarised): from 4.7 min (3 steps) to 31 min (14 steps) on 16 vCPUs, summing to 2.9 h.", "Together these used 89 vCPU-hours."]}}